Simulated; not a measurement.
{"formula": "IrPdSi2", "space_group": "Pmc2_1", "property": "relaxed structure and formation energy", "method": {"name": "r²SCAN", "program": "our DFT code", "known_error": "On alloys and other crystals with few anions or none in our tests, it missed measured formation enthalpies by 0.05 eV per atom and volumes by 1.5% on average. Its competing phases and elements may have used any of our builds. Put on one zero, their energies agreed within 0.13 meV per atom in nine of ten, but about one magnetic run in fifty ended in another state."}, "notes": ["A learned potential took the relaxation's first steps, and DFT finished it. No distortion of lower symmetry was looked for, except any that an order of spins or orbitals brings, so the crystal may be unstable against one.", "The values with spin–orbit coupling rest on a further run, with no atom moved. All the others leave it out. In our tests on six compounds, our DFT code and VASP differed by 0.01 eV per atom on average in the coupling's effect on the formation energy.", "The hull is built from a list of measured and predicted phases of these elements, in the same method. Most of those were relaxed by a learned potential and then loosely by DFT, which in a few left the potential's cell as it was.", "In our tests the cohesive energies of 22 transition metals missed by 0.4 eV per atom on average, and a compound carries its elements' errors in proportion.", "The states at the Fermi level are averaged over about 0.1 eV.", "A label such as Si1 counts that element's sites, in the structure's order.", "The formation energy is relative to fcc Ir, fcc Pd (ferromagnetic in r²SCAN, unlike the real metal; the moments lower that metal by about 10 meV per Pd atom) and diamond Si.", "Our list of phases has no other structure of this formula, so none was compared."], "structure": {"cell": {"a": 3.476, "b": 6.106, "c": 5.468}, "sites": [["Ir", "2a", 0, 0.0511, 0], ["Pd", "2b", 0.5, 0.4475, -0.0009], ["Si", "2a", 0, 0.3164, 0.3233], ["Si", "2b", 0.5, 0.1648, 0.6825]], "relaxed_in": "r²SCAN", "before_relaxation": {"source": "a calculated one from the Open Quantum Materials Database", "space_group": "Pmc2_1", "cell": {"a": 3.61, "b": 5.858, "c": 5.502}, "sites": [["Ir", "2a", 0, 0.0513, 0], ["Pd", "2b", 0.5, 0.4433, 0.0054], ["Si", "2a", 0, 0.3283, 0.3257], ["Si", "2b", 0.5, 0.1593, 0.682]]}}, "values": {"formation_energy_eV_per_atom": -0.664, "energy_above_hull_meV_per_atom": 21, "cohesive_energy_eV_per_atom": 5.8, "band_gap_eV": 0.0, "states_at_fermi_level_per_eV_per_atom": 0.2, "unenhanced_sommerfeld_coefficient_mJ_per_K2_per_mol_of_atoms": 0.47, "density_g_per_cm3": 10.15, "volume_Å3_per_atom": 14.51, "magnetic_order": "none", "formation_energy_with_spin_orbit_eV_per_atom": -0.65, "band_gap_with_spin_orbit_eV": 0.0, "states_at_fermi_level_with_spin_orbit_per_eV_per_atom": 0.2, "dimensions_of_bonding": 3, "is_polar": true, "nearest_neighbours_Å": {"Ir–Si": 2.4, "Pd–Si": 2.44}, "neighbours": {"Ir": "6 Si (3 at 2.40, 1 at 2.44 and 2 at 2.55 Å), 2 Ir at 2.80 Å and 2 Pd at 2.98 Å", "Pd": "6 Si at 2.44 to 2.61 Å, 2 Pd at 2.81 Å and 2 Ir at 2.98 Å", "Si1": "2 Ir at 2.40 and 2.44 Å, 4 Pd (2 at 2.45 and 2 at 2.61 Å) and 2 Si at 2.78 Å", "Si2": "4 Ir (2 at 2.40 and 2 at 2.55 Å), 2 Pd at 2.44 and 2.57 Å and 2 Si at 2.78 Å"}, "lowest_mixture_of_other_formulas": [{"formula": "Pd2Si", "space_group": "P-62m", "share_of_atoms": 0.375, "formation_energy_eV_per_atom": -0.683, "structure_is_from": "the Materials Project"}, {"formula": "Ir3Si5", "space_group": "P2_1/c", "share_of_atoms": 0.333, "formation_energy_eV_per_atom": -0.666, "structure_is_from": "the Materials Project"}, {"formula": "Ir3Si4", "space_group": "Pnma", "share_of_atoms": 0.292, "formation_energy_eV_per_atom": -0.707, "structure_is_from": "the Materials Project"}], "energy_above_that_mixture_meV_per_atom": 21}, "notes_on_the_results": {"notes": ["No lower state came from starting with parallel spins."]}, "run_times": {"relaxation_and_ground_state": ["The learned potential PET-MAD, first guess at the structure, which DFT may not use (8 atoms): 11 s on 4 vCPUs (AMD EPYC).", "Our DFT code, r²SCAN single point, 5 runs (8 atoms): from 9 s (280 k-points, light settings) to 22 s (756 k-points) on 4 vCPUs (AMD EPYC), summing to 76 s.", "Our DFT code, r²SCAN relaxation, 2 runs (8 atoms): 13 s (320 k-points, 7 steps) and 16 s (756 k-points, 4 steps) on 16 vCPUs (AMD EPYC).", "Our DFT code, r²SCAN single point with band energies (8 atoms, 400 k-points, bands at 315 k-points): 11 s on 16 vCPUs (Intel Xeon).", "Our DFT code, r²SCAN single point with density of states (8 atoms, 250 k-points, 2,000-point k-mesh for the density of states): 15 s on 16 vCPUs (AMD EPYC).", "Our DFT code, r²SCAN+SOC single point with density of states (8 atoms, 250 k-points, 2,000-point k-mesh for the density of states): 36 s on 16 vCPUs (AMD EPYC).", "Together these used 30 vCPU-minutes."]}}